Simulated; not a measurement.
{"formula": "La2(SO4)3", "space_group": "C2/c", "property": "relaxed structure and formation energy", "method": {"name": "r²SCAN", "program": "dft", "known_error": "On oxides and halides in our tests, it missed measured formation enthalpies by 0.07 eV per atom and volumes by 1% on average. Its competing phases and elements may have used any of our builds. Put on one zero, their energies agreed within 0.13 meV per atom in nine of ten, but about one magnetic run in fifty ended in another state."}, "notes": ["A learned potential took the relaxation's first steps, and DFT finished it. No distortion of lower symmetry was looked for, except any that an order of spins or orbitals brings, so the crystal may be unstable against one.", "The hull is built from a list of measured and predicted phases of these elements, in the same method. Most of those were relaxed by a learned potential and then loosely by DFT, which in a few left the potential's cell as it was.", "A label such as S1 counts that element's sites, in the structure's order.", "The formation energy is relative to double hcp La, orthorhombic S₈ and O₂ molecules.", "The gap in r²SCAN is typically 20 to 30% too narrow, by our tests."], "caution": "Some of these results are doubtful; see the notes after them.", "values": {"formation_energy_eV_per_atom": -2.341, "energy_above_hull_meV_per_atom": 0, "cohesive_energy_eV_per_atom": 5.33, "band_gap_eV": 5.14, "gap_is_direct": false, "least_direct_gap_eV": 5.15, "density_g_per_cm3": 3.74, "volume_Å3_per_atom": 14.79, "magnetic_order": "none", "dimensions_of_bonding": 3, "is_polar": false, "nearest_neighbours_Å": {"S–O": 1.46, "La–O": 2.43}, "neighbours": {"La": "9 O at 2.43 to 2.80 Å", "S1 and S2": "4 O at 1.46 to 1.50 Å", "O1, O3 and O6": "1 S at 1.46 to 1.47 Å and 1 La at 2.43 to 2.53 Å", "O2, O4 and O5": "1 S at 1.48 to 1.50 Å and 2 La at 2.51 to 2.80 Å"}, "lowest_mixture_of_other_formulas": [{"formula": "La2S6O21", "space_group": "P-1", "share_of_atoms": 0.682, "formation_energy_eV_per_atom": -1.892, "structure_is_by_analogy": true}, {"formula": "La2O2(SO4)", "space_group": "C2/c", "share_of_atoms": 0.318, "formation_energy_eV_per_atom": -2.959, "structure_is_from": "the Materials Project"}], "energy_above_that_mixture_meV_per_atom": -110}, "measured": ["Measured: density 3.6 g/cm³ (288 K).", "Measured: density 3.6 g/cm³ (given as specific gravity).", "Measured: formation enthalpy -939.8 kcal/mol (298 K, solution calorimetry)."], "structure": {"cell": {"a": 21.869, "b": 6.804, "c": 7.08, "beta": 107.32}, "sites": [["La", "8f", 0.1316, 0.1497, 0.1309], ["S", "4e", 0, 0.1637, 0.25], ["S", "8f", 0.1837, 0.3131, 0.6792], ["O", "8f", 0.0218, 0.2818, 0.1092], ["O", "8f", 0.0554, 0.0353, 0.3526], ["O", "8f", 0.1482, 0.4978, 0.6266], ["O", "8f", 0.1532, 0.1897, 0.8024], ["O", "8f", 0.1776, 0.193, 0.4997], ["O", "8f", 0.2494, 0.1505, 0.2117]], "relaxed_in": "r²SCAN", "before_relaxation": {"source": "a guess, made by putting other elements into another crystal's structure, and relaxing or resizing it with learned potentials", "space_group": "C2/c", "cell": {"a": 21.894, "b": 6.81, "c": 7.064, "beta": 107.17}, "sites": [["La", "8f", 0.1321, 0.1481, 0.1338], ["S", "4e", 0, 0.1632, 0.25], ["S", "8f", 0.1837, 0.3151, 0.679], ["O", "8f", 0.0223, 0.2813, 0.1095], ["O", "8f", 0.0553, 0.0357, 0.3542], ["O", "8f", 0.1481, 0.4986, 0.6211], ["O", "8f", 0.1527, 0.1937, 0.8028], ["O", "8f", 0.1781, 0.1914, 0.5011], ["O", "8f", 0.2498, 0.1481, 0.2113]]}}, "notes_on_the_results": {"notes": ["Through its 9 O, La shares faces with 2 La, edges with 2 S, and corners with 5 S. Through its 4 O, S1 shares edges with 2 La, and corners with 2 La. Through its 4 O, S2 shares an edge with 1 La, and corners with 4 La.", "Learned potentials relaxed some other structures of this formula and put them higher, and DFT didn't calculate them, so one may still be lower. The nearest is in space group R-3c, and is estimated to lie about 45 meV per atom higher.", "The relaxed crystal is itself among the listed phases, one built by analogy with a form of Pr₂S₃O₁₂.", "No moments survive from a start with parallel spins.", "The band gap is indirect, from a point near k = (0.04, 0.48, −0.04) to the zone-boundary point k = (1, 0, 0). The least direct gap lies at the zone-boundary point k = (1, 0, 0). Here k is in the reciprocal axes of the conventional cell."]}, "run_times": {"relaxation_and_ground_state": ["The learned potential PET-MAD, first guess at the structure, which DFT may not use (34 atoms): 12 s on 4 vCPUs (Intel Xeon).", "r²SCAN single point, 2 runs (34 atoms): 12 s (20 k-points, spin-polarised) and 15 s (96 k-points) on 16 vCPUs (AMD EPYC).", "r²SCAN relaxation (34 atoms, 20 k-points, 6 steps): 15 s on 16 vCPUs (AMD EPYC).", "r²SCAN single point with band energies, 3 runs (34 atoms, 20 k-points): from 9 s (bands at 15 k-points) to 18 s (bands at 49 k-points) on 16 vCPUs (AMD EPYC), summing to 42 s.", "Together these used 23 vCPU-minutes."]}}